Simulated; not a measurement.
{"series": "Selective deposition: a molecule's loss from a layer of hexyne [3-hexyne] on bare W(110), by each co-reactant", "what_changes": "the co-reactant", "about": "These values are gathered from the members' own records, and the series may have further members that aren't given here. A pair of members is compared in the methods that have both. The methods disagree on it if two put it in opposite orders, each by more than any stated margin, and it's otherwise too close to tell if one is within that margin. Signs are counted likewise. A percentage is null where the mean size is within the margin. Agreement between methods doesn't show that they're right.", "quantities": [{"quantity": "the energy of the fastest reaction's top, from the reactants, in eV", "methods_and_checks": ["Each member is the first loss from one small, full layer, of a molecule from its better-held half (or of the nearest pairs, for a disulfide). A molecule's going back as it came is left out of the losses by heat. Which sorts were searched depends on what lies near those molecules, such as a proton of the face's, so a difference between members may be their packings' doing. A lower path, or another reaction altogether, may exist. Plane-wave PAW DFT on slabs in the DFT code. Learned potentials proposed the structures, r²SCAN+rVV10 converged them, and any other method is a single point on those. Energies have no zero-point terms. The fastest of the searched reactions is taken for each member, by transition-state theory at 250 °C and 10 Pa, so its sort can change along the series. No rate can exceed the gas's collisions with a site. A star marks what is bound to the surface, and an amorphous face is one small patch, whose sites may not be typical. A product can fall back until its by-product leaves, or until a further step uses it up, which is assumed to take a second. An H atom that splits off an arriving molecule on a metal is assumed not to return. This method's transition states missed our check against measurements: r²SCAN+rVV10 put 18 of 19, mostly of small molecules on silicon and metals, lower against the gas than experiments do, and was off by 0.38 eV on average (76% of their mean size, or 3.7 decades in a rate at 250 °C), and rev-vdW-DF2 by 0.30 eV (59%). A second check judged r²SCAN+rVV10's mean errors by pass marks that we fixed beforehand. Its measurements are mostly of small molecules, and its desorptions mostly of weakly bound ones, near 200 K. The 55 free-energy barriers to desorption from metals were 22% off, mostly too high, which passes, but is no better than guessing one value for all (rev-vdW-DF2 was 30% off, mostly too low, and misses). Without Au and Ag r²SCAN+rVV10's error is 32%, which would miss. The 31 on bare oxides and graphite were 18% off, which passes (rev-vdW-DF2 was 29% off, and misses). The 20 prefactors of desorption were 1.5 decades off, mostly too high, which only just passes, but is no better than guessing one value for all. The 16 free-energy barriers to a first reaction on metals were 26% off, mostly too low, which misses (rev-vdW-DF2 was 26% off, mostly too low, and misses). The 14 free-energy barriers to a layer's decomposition on metals were 51% off, mostly too high, which misses, and is no better than guessing one value for all (rev-vdW-DF2 was 50% off, and misses). The worst was four times too high, in a perfect layer that left its fragments no free site, and 3 more layers gave no value. The 10 chances that a precursor reacts at a collision were 4.2 decades off, too high in 8, which misses, and is no better than guessing one value for all (rev-vdW-DF2 was 4.0 decades off, too high in 8, and misses). About half of those references are our estimates from the dose that saturates a face, whereas the calculation is for its best site. The 12 chances that H₂ or CH₄ reacts at a collision with a metal were 1.6 decades off, too high in 12, which passes (rev-vdW-DF2 was 1.0 decades off, too high in 10, and passes). The 43 full layers' densities were 27% off, which misses. On metals the outcome was right for 42 of 43 molecules that react on heating, and 18 of 27 that leave whole, which misses. Another 5 of its slowest cases hadn't ended. No rate was checked for a precursor of Mo, Ru or Hf, on a native oxide, or for any precursor on a layer. These are calculated steps on ideal slabs, and no forecast of whether or where a film grows, even where the methods agree. A rule that we built on such steps called 22 of 50 published cases of selective deposition rightly (44%), where always saying “no selectivity” gets 25."], "members": [{"member": "H₂ [hydrogen]", "note": "C₆H₉* + H₂ → hexyne + H*. A stretch of its way has no located saddle, and a higher one may lie there. Its saddle is very loose, or another motion's. Its cell is the wider one. The layer is crowded, in that its weakest molecule gains 1.1 eV less than a lone one in r²SCAN+rVV10. Any one molecule's loss can relieve that, so a fast loss may only thin the layer.", "rev-vdW-DF2": 0.49, "optB88-vdW": 0.47}, {"member": "H₂O [water]", "note": "C₆H₉* + H₂O → hexyne + OH*. Its cell is the wider one. The layer is crowded, in that its weakest molecule gains 1.1 eV less than a lone one in r²SCAN+rVV10. Any one molecule's loss can relieve that, so a fast loss may only thin the layer. ", "rev-vdW-DF2": -0.11, "optB88-vdW": -0.09}]}, {"quantity": "the fastest reaction's barrier from the bound molecule, in eV", "methods_and_checks": ["Each member is the first loss from one small, full layer, of a molecule from its better-held half (or of the nearest pairs, for a disulfide). A molecule's going back as it came is left out of the losses by heat. Which sorts were searched depends on what lies near those molecules, such as a proton of the face's, so a difference between members may be their packings' doing. A lower path, or another reaction altogether, may exist. Plane-wave PAW DFT on slabs in the DFT code. Learned potentials proposed the structures, r²SCAN+rVV10 converged them, and any other method is a single point on those. Energies have no zero-point terms. The fastest of the searched reactions is taken for each member, by transition-state theory at 250 °C and 10 Pa, so its sort can change along the series. No rate can exceed the gas's collisions with a site. A star marks what is bound to the surface, and an amorphous face is one small patch, whose sites may not be typical. A product can fall back until its by-product leaves, or until a further step uses it up, which is assumed to take a second. An H atom that splits off an arriving molecule on a metal is assumed not to return. This method's transition states missed our check against measurements: r²SCAN+rVV10 put 18 of 19, mostly of small molecules on silicon and metals, lower against the gas than experiments do, and was off by 0.38 eV on average (76% of their mean size, or 3.7 decades in a rate at 250 °C), and rev-vdW-DF2 by 0.30 eV (59%). A second check judged r²SCAN+rVV10's mean errors by pass marks that we fixed beforehand. Its measurements are mostly of small molecules, and its desorptions mostly of weakly bound ones, near 200 K. The 55 free-energy barriers to desorption from metals were 22% off, mostly too high, which passes, but is no better than guessing one value for all (rev-vdW-DF2 was 30% off, mostly too low, and misses). Without Au and Ag r²SCAN+rVV10's error is 32%, which would miss. The 31 on bare oxides and graphite were 18% off, which passes (rev-vdW-DF2 was 29% off, and misses). The 20 prefactors of desorption were 1.5 decades off, mostly too high, which only just passes, but is no better than guessing one value for all. The 16 free-energy barriers to a first reaction on metals were 26% off, mostly too low, which misses (rev-vdW-DF2 was 26% off, mostly too low, and misses). The 14 free-energy barriers to a layer's decomposition on metals were 51% off, mostly too high, which misses, and is no better than guessing one value for all (rev-vdW-DF2 was 50% off, and misses). The worst was four times too high, in a perfect layer that left its fragments no free site, and 3 more layers gave no value. The 10 chances that a precursor reacts at a collision were 4.2 decades off, too high in 8, which misses, and is no better than guessing one value for all (rev-vdW-DF2 was 4.0 decades off, too high in 8, and misses). About half of those references are our estimates from the dose that saturates a face, whereas the calculation is for its best site. The 12 chances that H₂ or CH₄ reacts at a collision with a metal were 1.6 decades off, too high in 12, which passes (rev-vdW-DF2 was 1.0 decades off, too high in 10, and passes). The 43 full layers' densities were 27% off, which misses. On metals the outcome was right for 42 of 43 molecules that react on heating, and 18 of 27 that leave whole, which misses. Another 5 of its slowest cases hadn't ended. No rate was checked for a precursor of Mo, Ru or Hf, on a native oxide, or for any precursor on a layer. These are calculated steps on ideal slabs, and no forecast of whether or where a film grows, even where the methods agree. A rule that we built on such steps called 22 of 50 published cases of selective deposition rightly (44%), where always saying “no selectivity” gets 25."], "members": [{"member": "H₂ [hydrogen]", "note": "C₆H₉* + H₂ → hexyne + H*. A stretch of its way has no located saddle, and a higher one may lie there. Its saddle is very loose, or another motion's. Its cell is the wider one. The layer is crowded, in that its weakest molecule gains 1.1 eV less than a lone one in r²SCAN+rVV10. Any one molecule's loss can relieve that, so a fast loss may only thin the layer.", "r²SCAN+rVV10": 0.9, "rev-vdW-DF2": 0.81, "optB88-vdW": 0.71}, {"member": "H₂O [water]", "note": "C₆H₉* + H₂O → hexyne + OH*. Its cell is the wider one. The layer is crowded, in that its weakest molecule gains 1.1 eV less than a lone one in r²SCAN+rVV10. Any one molecule's loss can relieve that, so a fast loss may only thin the layer. ", "r²SCAN+rVV10": 0.2, "rev-vdW-DF2": 0.17, "optB88-vdW": 0.17}], "agreement": {"margin": 0.03, "all methods": {"on_each_member's_sign": {"agree": 2, "disagree": 0}, "on_each_pair's_order": {"agree": 1, "disagree": 0}}, "rev-vdW-DF2 against r²SCAN+rVV10": {"on_each_member's_sign": {"agree": 2, "disagree": 0}, "on_each_pair's_order": {"agree": 1, "disagree": 0}, "mean_difference": -0.06, "mean_absolute_difference_as_percent_of_the_mean_size": 10.9, "mean_absolute_difference_in_changes_between_members_as_percent_of_their_mean_size": 8.6}, "optB88-vdW against r²SCAN+rVV10": {"on_each_member's_sign": {"agree": 2, "disagree": 0}, "on_each_pair's_order": {"agree": 1, "disagree": 0}, "mean_difference": -0.11, "mean_absolute_difference_as_percent_of_the_mean_size": 20.0, "mean_absolute_difference_in_changes_between_members_as_percent_of_their_mean_size": 22.9}}}, {"quantity": "the fastest reaction's effective free-energy barrier G at 250 °C and 10 Pa, in eV, such that its rate for a site is (kT/h) exp(−G/kT)", "methods_and_checks": ["Each member is the first loss from one small, full layer, of a molecule from its better-held half (or of the nearest pairs, for a disulfide). A molecule's going back as it came is left out of the losses by heat. Which sorts were searched depends on what lies near those molecules, such as a proton of the face's, so a difference between members may be their packings' doing. A lower path, or another reaction altogether, may exist. Plane-wave PAW DFT on slabs in the DFT code. Learned potentials proposed the structures, r²SCAN+rVV10 converged them, and any other method is a single point on those. Energies have no zero-point terms. The fastest of the searched reactions is taken for each member, by transition-state theory at 250 °C and 10 Pa, so its sort can change along the series. No rate can exceed the gas's collisions with a site. A star marks what is bound to the surface, and an amorphous face is one small patch, whose sites may not be typical. A product can fall back until its by-product leaves, or until a further step uses it up, which is assumed to take a second. An H atom that splits off an arriving molecule on a metal is assumed not to return. This method's transition states missed our check against measurements: r²SCAN+rVV10 put 18 of 19, mostly of small molecules on silicon and metals, lower against the gas than experiments do, and was off by 0.38 eV on average (76% of their mean size, or 3.7 decades in a rate at 250 °C), and rev-vdW-DF2 by 0.30 eV (59%). A second check judged r²SCAN+rVV10's mean errors by pass marks that we fixed beforehand. Its measurements are mostly of small molecules, and its desorptions mostly of weakly bound ones, near 200 K. The 55 free-energy barriers to desorption from metals were 22% off, mostly too high, which passes, but is no better than guessing one value for all (rev-vdW-DF2 was 30% off, mostly too low, and misses). Without Au and Ag r²SCAN+rVV10's error is 32%, which would miss. The 31 on bare oxides and graphite were 18% off, which passes (rev-vdW-DF2 was 29% off, and misses). The 20 prefactors of desorption were 1.5 decades off, mostly too high, which only just passes, but is no better than guessing one value for all. The 16 free-energy barriers to a first reaction on metals were 26% off, mostly too low, which misses (rev-vdW-DF2 was 26% off, mostly too low, and misses). The 14 free-energy barriers to a layer's decomposition on metals were 51% off, mostly too high, which misses, and is no better than guessing one value for all (rev-vdW-DF2 was 50% off, and misses). The worst was four times too high, in a perfect layer that left its fragments no free site, and 3 more layers gave no value. The 10 chances that a precursor reacts at a collision were 4.2 decades off, too high in 8, which misses, and is no better than guessing one value for all (rev-vdW-DF2 was 4.0 decades off, too high in 8, and misses). About half of those references are our estimates from the dose that saturates a face, whereas the calculation is for its best site. The 12 chances that H₂ or CH₄ reacts at a collision with a metal were 1.6 decades off, too high in 12, which passes (rev-vdW-DF2 was 1.0 decades off, too high in 10, and passes). The 43 full layers' densities were 27% off, which misses. On metals the outcome was right for 42 of 43 molecules that react on heating, and 18 of 27 that leave whole, which misses. Another 5 of its slowest cases hadn't ended. No rate was checked for a precursor of Mo, Ru or Hf, on a native oxide, or for any precursor on a layer. These are calculated steps on ideal slabs, and no forecast of whether or where a film grows, even where the methods agree. A rule that we built on such steps called 22 of 50 published cases of selective deposition rightly (44%), where always saying “no selectivity” gets 25."], "members": [{"member": "H₂ [hydrogen]", "note": "C₆H₉* + H₂ → hexyne + H*. A stretch of its way has no located saddle, and a higher one may lie there. Its saddle is very loose, or another motion's. In r²SCAN+rVV10 that rate is 10^-21.5 s⁻¹. Its cell is the wider one. The layer is crowded, in that its weakest molecule gains 1.1 eV less than a lone one in r²SCAN+rVV10. Any one molecule's loss can relieve that, so a fast loss may only thin the layer.", "rev-vdW-DF2": 3.16, "optB88-vdW": 3.07}, {"member": "H₂O [water]", "note": "C₆H₉* + H₂O → hexyne + OH*. In r²SCAN+rVV10 that rate is 10^-15.1 s⁻¹. Its cell is the wider one. The layer is crowded, in that its weakest molecule gains 1.1 eV less than a lone one in r²SCAN+rVV10. Any one molecule's loss can relieve that, so a fast loss may only thin the layer. ", "rev-vdW-DF2": 2.65, "optB88-vdW": 2.5}]}]}